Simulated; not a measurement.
{"formula": "C14H14F3NO2", "space_group": "P-1", "property": "refractive index and optical absorption", "method": {"name": "r²SCAN+rVV10 by independent particles, moved to HSE06's gap, without excitons, local fields, phonons or spin–orbit coupling", "program": "dft", "known_error": "In our tests on three crystals of molecules or rare-gas atoms the refractive index was 6 to 9% too high, partly because their relaxed cells are denser than the measured ones."}, "notes": ["Local fields, which are strong in a molecule or a molecular ion, would lower the index most along its bonds, and can halve the birefringence, though they hardly changed a carbonate's.", "The onsets rest on HSE06's gap, which is too narrow in such crystals, and leave out excitons, which lower a real edge and so take back much of that error, or reverse it. In our two tests, that gap lay 0.3 and 0.4 eV above the measured edge of absorption.", "Coordinates of k are in the reciprocal axes of the conventional cell.", "The remaining notes are on the crystal's structure and ground state.", "In a crystal of molecules, the gap in r²SCAN+rVV10 was typically 35 to 45% narrower than by G₀W₀ in our tests."], "values": {"refractive_index_at_long_wavelengths": 1.66, "electronic_permittivity": 2.77, "refractive_index_at_589_nm": 1.69, "refractive_index_at_589_nm_by_polarisation": {"at 38° from b": 1.59, "at 26° from c": 1.71, "at 16° from a": 1.76}, "birefringence_at_long_wavelengths": 0.149, "birefringence_at_589_nm": 0.165, "abbe_number": 35, "onset_of_direct_absorption_at_1_per_μm_eV": 5.29, "onset_above_band_gap_eV": 0.0, "onset_of_direct_absorption_at_10_per_μm_eV": 5.55, "direct_absorption_at_589_nm_per_μm": 0, "efficiency_of_an_ideal_solar_cell_0.5_μm_thick_by_direct_absorption_percent": 0.0}, "structure": {"cell": {"a": 6.326, "b": 7.562, "c": 13.859, "alpha": 95.72, "beta": 93.47, "gamma": 112.64}, "sites": [["C", "2i", 0.007, 0.206, 0.1817], ["C", "2i", 0.0598, 0.3338, 0.099], ["C", "2i", 0.0819, 0.762, 0.5571], ["C", "2i", 0.0768, 0.0072, 0.8601], ["C", "2i", 0.0975, 0.1473, 0.7835], ["C", "2i", 0.1172, 0.8176, 0.465], ["C", "2i", 0.1876, 0.628, 0.7031], ["C", "2i", 0.2298, 0.6922, 0.6038], ["C", "2i", 0.2991, 0.8034, 0.4177], ["C", "2i", 0.3425, 0.0852, 0.8749], ["C", "2i", 0.3554, 0.2583, 0.8208], ["C", "2i", 0.3939, 0.9361, 0.8114], ["C", "2i", 0.4121, 0.6787, 0.5566], ["C", "2i", 0.446, 0.7333, 0.4638], ["H", "2i", -0.014, 0.226, 0.7889], ["H", "2i", -0.011, 0.0317, 0.9218], ["H", "2i", 0.0021, 0.8734, 0.4303], ["H", "2i", 0.0169, 0.5129, 0.6995], ["H", "2i", 0.0618, 0.2292, 0.4068], ["H", "2i", 0.0706, 0.0722, 0.7096], ["H", "2i", 0.2904, 0.199, 0.2401], ["H", "2i", 0.3147, 0.5722, 0.7275], ["H", "2i", 0.3278, 0.8506, 0.3465], ["H", "2i", 0.3853, 0.3856, 0.8728], ["H", "2i", 0.4345, 0.1161, 0.9477], ["H", "2i", 0.4101, 0.2769, 0.5717], ["H", "2i", 0.4796, 0.2984, 0.7673], ["H", "2i", 0.4715, 0.3746, 0.4076], ["O", "2i", 0.1976, 0.2777, 0.2508], ["O", "2i", 0.4129, 0.048, 0.2084], ["N", "2i", 0.196, 0.7842, 0.7766], ["F", "2i", 0.1054, 0.5192, 0.1314], ["F", "2i", 0.1197, 0.7267, 0.9712], ["F", "2i", 0.2429, 0.3285, 0.0562]], "relaxed_in": "r²SCAN+rVV10", "starting_structure": "a measured one from the Crystallography Open Database"}, "ground_state": {"method": "r²SCAN+rVV10", "program": "dft", "energy_above_hull_meV_per_atom": 247, "magnetic_order": "none"}, "notes_on_the_results": {"notes": ["Every transition is moved up by 0.77 eV, which makes the least direct gap 5.29 eV, as in HSE06. That is also its band gap.", "The transition across r²SCAN+rVV10's least direct gap, at the zone-boundary point k = (0.5, −0.5, 0), is allowed: its Kane energy 2|p|²/m is 1.33 eV, as a mean over polarisations.", "Some polarisation reaches 1 per μm at 5.29 eV, and at 5.59 eV all of them do, a spread of 0.30 eV. The first polarisation lies at 21° from a and the last at 51° from c, 85° apart.", "Up to 12 eV, the mean ε₂, smoothed by 0.1 eV, has a peak of 4.0 at 5.9 eV.", "The remaining notes are on the crystal's structure and ground state.", "Its volume ends 6% smaller than in the measured structure from which it began. The calculation leaves out thermal and zero-point expansion."]}, "run_times": {"this_property": ["HSE06 single point with band energies (68 atoms, 12 k-points, bands at 6 k-points): 34 s on 32 vCPUs (Intel Xeon).", "r²SCAN+rVV10 single point with independent-particle optics (68 atoms, 30 k-points, 262 bands, k·p interpolation between the k-points): 88 s on 16 vCPUs (Intel Xeon).", "r²SCAN+rVV10 single point with independent-particle optics (68 atoms, 30 k-points, 1 k-point for the optics, 106 empty bands): 40 s on 16 vCPUs (Intel Xeon).", "Together these used 52 vCPU-minutes."]}}